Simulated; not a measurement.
{"formula": "KCa4(BO3)3", "space_group": "Ama2", "property": "Seebeck coefficient against doping and temperature", "of": {"carriers": "holes"}, "method": {"name": "Boltzmann equation at a constant relaxation time, on HSE06's bands with spin–orbit coupling, as our own script fitted them to its levels and r²SCAN's", "program": "The DFT code and BoltzTraP2 26.3.1", "known_error": "In our only tests with gaps over 1 eV in r²SCAN, on three oxides and TiCoSb, whose gaps reach 2.2 eV, it fell short of all 14 measured coefficients, typically by a third. Our checks add no k-points between the lines that a note describes, so a value can occasionally be off by several times what they show, above all where many bands cross near an edge, as in a supercell."}, "notes": ["Each mass is that of one parabolic band with as many holes and the same conductivity or Seebeck coefficient.", "The values without an axis are for grains of all orientations side by side.", "While one sign of carrier conducts, the coefficient depends on how the relaxation time changes with energy, and not on its length. The second set of values has scattering in proportion to the density of states, which in doped crystals missed measurements by more, nearly always falling short, and sometimes had the wrong sign.", "The highest power factor is sought among the dopings of 10¹⁷ to 10²¹ per cm³ that give the coefficient the carriers' own sign, and leave the Fermi level within 0.5 eV of the gap.", "Doping only moves the Fermi level in the static crystal's bands, which is crude at 10²¹ per cm³. Phonon drag and polarons are left out, and whether the crystal can be so doped or so heated isn't calculated.", "The remaining notes are on the crystal's structure and ground state.", "The gap in r²SCAN is typically 20 to 30% too narrow, by our tests."], "caution": "Some of these results are doubtful; see the notes after them.", "values": {"net_doping_per_cm3": [1e+18, 1e+19, 1e+20, 1e+21], "seebeck_coefficient_microvolt_per_K": {"300 K": [690, 491, 295, 107], "600 K": [746, 547, 349, 148], "900 K": [768, 570, 371, 169]}, "seebeck_coefficient_with_scattering_by_density_of_states_microvolt_per_K": {"300 K": [636, 438, 242, 66], "600 K": [710, 512, 314, 116], "900 K": [743, 544, 346, 144]}, "seebeck_coefficient_by_axis_microvolt_per_K": {"a": {"300 K": [700, 502, 305, 116], "600 K": [748, 550, 351, 149], "900 K": [766, 568, 369, 164]}, "b": {"300 K": [662, 464, 268, 109], "600 K": [783, 585, 388, 206], "900 K": [818, 620, 422, 225]}, "c": {"300 K": [677, 479, 282, 89], "600 K": [730, 532, 333, 132], "900 K": [757, 559, 360, 158]}}, "conductivity_over_relaxation_time_1e18_per_ohm_m_s": {"300 K": [0.0056, 0.055, 0.54, 4.2], "600 K": [0.0032, 0.032, 0.31, 2.6], "900 K": [0.0021, 0.021, 0.21, 1.8]}, "conductivity_over_relaxation_time_by_axis_1e18_per_ohm_m_s": {"a": {"300 K": [0.0098, 0.098, 0.96, 8.1], "600 K": [0.006, 0.06, 0.59, 5.0], "900 K": [0.004, 0.04, 0.39, 3.4]}, "b": {"300 K": [0.0012, 0.012, 0.11, 0.68], "600 K": [0.00072, 0.0072, 0.071, 0.63], "900 K": [0.00059, 0.0059, 0.058, 0.55]}, "c": {"300 K": [0.0056, 0.056, 0.54, 3.9], "600 K": [0.0029, 0.029, 0.28, 2.2], "900 K": [0.0018, 0.018, 0.17, 1.5]}}, "fermi_level_below_the_valence_band_top_eV": {"300 K": [-0.15, -0.09, -0.03, 0.05], "600 K": [-0.36, -0.24, -0.12, 0.01], "900 K": [-0.59, -0.41, -0.23, -0.04]}, "conductivity_mass_in_electron_masses": {"300 K": [5.1, 5.1, 5.2, 6.7], "600 K": [8.8, 8.8, 9.0, 11], "900 K": [13, 13, 14, 16]}, "seebeck_mass_in_electron_masses": {"300 K": [4.6, 4.6, 4.5, 3.9], "600 K": [3.5, 3.5, 3.5, 3.0], "900 K": [2.8, 2.8, 2.8, 2.4]}, "highest_power_factor_over_relaxation_time_1e10_W_per_m_K2_s": {"300 K": 6.4, "600 K": 6.4, "900 K": 5.3}, "doping_at_that_power_factor_per_cm3": {"300 K": 4e+20, "600 K": 6e+20, "900 K": 7e+20}, "seebeck_coefficient_at_that_power_factor_microvolt_per_K": {"300 K": 183, "600 K": 199, "900 K": 203}, "gap_of_these_bands_eV": 6.49}, "structure": {"cell": {"a": 10.602, "b": 11.477, "c": 6.508}, "sites": [["K", "4b", 0.25, 0.0812, 0.0005], ["Ca", "4a", 0, 0, 0.469], ["Ca", "4b", 0.25, 0.3468, 0.2413], ["Ca", "8c", 0.0288, 0.2866, 0.6102], ["B", "4a", 0, 0, 0.8963], ["B", "4b", 0.25, 0.1211, 0.4438], ["B", "4b", 0.25, 0.3267, 0.8184], ["O", "4a", 0, 0, 0.1063], ["O", "4b", 0.25, 0.0342, 0.586], ["O", "4b", 0.25, 0.3523, 0.6134], ["O", "8c", 0.0264, 0.3983, 0.2909], ["O", "8c", 0.1376, 0.1657, 0.3636], ["O", "8c", 0.1379, 0.3087, 0.924]], "relaxed_in": "r²SCAN", "starting_structure": "a measured one from the Crystallography Open Database"}, "ground_state": {"method": "r²SCAN", "program": "dft", "energy_above_hull_meV_per_atom": 0, "magnetic_order": "none"}, "notes_on_the_results": {"notes": ["The holes are so heavy that they may hop rather than move in bands, which the calculation assumes.", "The bands are r²SCAN's, corrected by a fit to HSE06's own levels at 37 k-points. Near the edges the fit misses a point that is left out of it by about 2 meV, on average.", "The bands have a gap of 6.49 eV, against a gap of 5.42 eV in r²SCAN with spin–orbit coupling.", "Within 0.3 eV of their top, the valence bands have maxima at the zone-boundary point k = (0, 1, 0) (one valley), at Γ (one valley, 0.02 eV lower) and at the zone-boundary point k = (0.5, 0, 0) (one valley, in one spin–orbit branch, 0.12 eV lower). Here k is in the reciprocal axes of the conventional cell. Valleys with a barrier of under 15 meV between them count as one. Where the coupling parts the spins, a valley that is named for a point may lie beside it. Where two bands cross, the interpolation can make the crossing look like a valley.", "The sums count the calculated bands' states within 1.2 eV of the band edges, with BoltzTraP2's limit on the Fermi function's argument (fd._FD_XMAX) set to 60. For the second set, our script finds the mean squared velocity at each energy in bins of 0.005 meV, on up to eight randomly shifted k-meshes.", "BoltzTraP2 interpolated the bands from 240 k-points that symmetry leaves distinct, and misses further points near the edges by about 1 meV. The crystal's lattice planes lie up to 10.6 Å apart, so each k-point near a band edge was put on a line of 12 across the zone, at right angles to those planes. As a check, the sums were repeated with lines of half as many, and with a Fourier series that is smoother from one line to the next, each time with other random shifts. That changes the given tables of Seebeck coefficients and conductivities by 3% or less, with a coefficient's size taken as at least 86 μV/K and at most 500."]}, "run_times": {"this_property": ["r²SCAN+SOC single point with band energies, 6 runs (34 atoms, 24 k-points): from 29 s (bands at 9 k-points) to 1.9 min (bands at 66 k-points) on 16 vCPUs, summing to 6.0 min.", "Gaussian-process model of a hybrid's correction to the bands, 3 runs: 1 to 2 s each on 4 vCPUs (AMD EPYC), summing to 4 s.", "HSE06+SOC single point with band energies, 5 runs (34 atoms, 16 k-points, bands at 6 k-points, light settings): 4.8 to 5.6 min each on 32 vCPUs (Intel Xeon), summing to 26 min.", "r²SCAN+SOC single point with band energies, 3 runs (34 atoms, 24 k-points, bands at 53 k-points): 2.5 to 4.9 min each on 16 vCPUs (Intel Xeon), summing to 12 min.", "BoltzTraP2, band interpolation and Boltzmann transport, 3 runs (34 atoms, 40 bands): from 47 s (240 irreducible k-points) to 73 s (164 irreducible k-points) on 4 vCPUs (AMD EPYC), summing to 2.9 min.", "BoltzTraP2, band interpolation and search for valleys (34 atoms, 40 bands, 87 irreducible k-points): 2 s on 4 vCPUs (AMD EPYC).", "Together these used 19 vCPU-hours."]}}